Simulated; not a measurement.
{"material": "amorphous Sb₅₀P₁₁Se₃₉", "family": "selector and phase-change alloys", "design": {"base": "Sb", "second": "Se", "second_percent": 39, "third": "P", "third_percent": 11, "fourth": null, "fourth_percent": 0}, "nominal_atomic_percent": {"P": 11.0, "Sb": 50.0, "Se": 39.0}, "method": "A learned potential (a NEP) cooled 6 melts of about 100 atoms (starting temperature 1200 K) at 0.7 to 2.1 K/ps, under 0.3 GPa, and another, PET-MAD, annealed them. r²SCAN+rVV10 then relaxed each glass's atoms and volume at 0 K. The melts were cooled under a load, which was chosen to bring six trial glasses near their measured densities. So fast a quench leaves more disorder than a real glass has, and the composition may really crystallise or unmix. VASP then calculated the cells in r²SCAN+rVV10 at one k-point, without spin. A cell counts as relaxed if no force is over 0.15 eV/Å. A learned potential proposes how the ions follow a strain or a field, and directions in which it slides are pinned. That can leave one cell's modulus a fifth too high. The moduli are Voigt's averages, an upper bound. Neighbours are counted within 0.4 Å of the sum of their covalent radii but not across four-membered rings, and their means are over the atoms. The mean bond length averages each kind of bond's median. The formation energy is from the elements' crystals and molecules, whose runs had their own cutoff and k-meshes, with no correction. The electrons' responses are plain r²SCAN's. The spectrum is of independent electrons on a finer mesh, with the empty bands raised by HSE06's shift. Tauc's line is fitted where α is 100,000 to 400,000 per cm. The index is at 1550 nm, from that spectrum alone. The index leaves out the defects' absorption, below the Tauc gap or under 0.25 eV in r²SCAN. A nearly gapless cell's index can be a fifth from the others'.", "check_against_measurements": {"summary": "Against measurements on chalcogenide films and glasses, this method's mean error, and its root-mean-square error in a change, were: density 3% low and 4% (32 cases, and 1 with no value); Young's modulus 14% low and 20% (32 cases); index 7% high and 11% (18 cases); dielectric constant κ 4% high and 24% (8 cases, and 2 with no value); Tauc gap 22% low and 29% (27 cases). Over amorphous materials of all sorts, they were 1% high and 2% for 50 bond lengths, and 1% high and 13% for 53 coordination numbers. Between like materials the Tauc gap did no better than predicting no change. There were too few cases to judge dielectric constant κ. No formation energy or thermal conductivity was compared.", "properties": {"density": {"bar": "met", "least_change_taken_as_resolved": "10%"}, "Young's modulus": {"bar": "missed, with an error in a change of 20%, against a bar of 13% and 44% for predicting no change", "least_change_taken_as_resolved": "22%"}, "refractive index": {"bar": "missed, with an error in a change of 11%, against a bar of 3.5% and 22% for predicting no change", "least_change_taken_as_resolved": "13%"}, "mean bond length": {"bar": "missed, with an error in a change of 2.7% among films, against a bar of 2% and 22% for predicting no change", "least_change_taken_as_resolved": "4%"}, "mean coordination number": {"bar": "missed, with an error in a change of 13% (15% among films), against a bar of 10% and 69% for predicting no change", "least_change_taken_as_resolved": "17%"}}, "failed": {"Tauc gap, between like materials": "an error in a change of 29%, against a bar of 9% and 24% for predicting no change"}}, "remarks": ["Tauc's line is fitted to the cells' mean r²SCAN spectrum of independent electrons, raised by that much, where α is 100,000 to 400,000 cm⁻¹."], "density_g_per_cm3": {"mean": 5.348, "standard_error": 0.022, "cells": 6}, "youngs_modulus_gpa": {"mean": 26.181, "standard_error": 1.082, "cells": 6}, "refractive_index": {"mean": 4.539, "standard_error": 0.064, "cells": 4}, "static_dielectric_constant": {"mean": 31.36, "standard_error": 2.06, "cells": 2}, "tauc_gap_ev": {"mean": 0.606, "standard_error": 0.026, "cells": 4}, "mean_coordination": {"mean": 2.773, "standard_error": 0.025, "cells": 6}, "mean_bond_length_angstrom": {"mean": 2.679, "standard_error": 0.003, "cells": 6}, "formation_energy_ev_per_atom": {"mean": -0.052, "standard_error": 0.004, "cells": 6}, "reuss_lower_bound_on_youngs_modulus_gpa": 23.94, "neighbours": {"P": {"P": {"number": 2.03, "median_distance_angstrom": 2.216}, "Sb": {"number": 0.97, "median_distance_angstrom": 2.609}, "Se": {"number": 0.152, "median_distance_angstrom": 2.248}}, "Sb": {"P": {"number": 0.213, "median_distance_angstrom": 2.609}, "Sb": {"number": 1.387, "median_distance_angstrom": 2.931}, "Se": {"number": 1.61, "median_distance_angstrom": 2.653}}, "Se": {"P": {"number": 0.043, "median_distance_angstrom": 2.248}, "Sb": {"number": 2.064, "median_distance_angstrom": 2.653}}}, "spectrum": {"note": "Near and below the gap it includes the defect states that so fast a quench leaves.", "photon_energy_ev": [0.1, 0.6, 1.1, 1.6, 2.1, 2.6, 3.1, 3.6], "epsilon_2": [0.0, 1.082, 6.245, 11.166, 14.325, 16.727, 17.333, 16.363]}, "notes_on_the_results": {"remarks": ["1 of the 6 melts showed Bragg peaks at first, and ended amorphous only when cooled again, faster.", "Cell 2 gave no response to a field. The electrons didn't reach self-consistency.", "Cell 3 gave no response to a field. The electrons didn't reach self-consistency.", "HSE06's highest filled and lowest empty levels at Γ, which may be a defect's, lie 0.77, 0.67, 0.65, 0.84 eV apart in the cells. It puts the six levels on each side of the gap 0.28 eV further apart, on average, than r²SCAN does.", "The cells' own indices are 4.507, 4.431, 4.723, 4.497, and those cells' mean density is 5.327 g/cm³.", "These cells' mean spectrum absorbs at the index's wavelength (α is about 50,000 cm⁻¹), so that figure is the real part."]}, "run_times": ["melt and quench on a learned NEP in LAMMPS, and an anneal on PET-MAD-S 1.6, 6 runs (98 to 102 atoms): 882 to 1,330 s each on 4 vCPUs (AMD EPYC).", "r²SCAN+rVV10 relaxation in VASP, 6 runs (98 to 102 atoms): 762 to 1,242 s each on 16 vCPUs (AMD EPYC, Intel Xeon).", "r²SCAN response to a field in VASP, 2 runs (98 to 102 atoms): 1,586 to 2,875 s each on 16 vCPUs (AMD EPYC, Intel Xeon).", "r²SCAN+rVV10 force constants in VASP, 2 runs (98 to 102 atoms): 415 to 419 s each on 16 vCPUs (Intel Xeon).", "r²SCAN+rVV10 elastic constants in VASP, 6 runs (98 to 102 atoms): 989 to 2,227 s each on 16 vCPUs (AMD EPYC).", "HSE06 levels in VASP, 4 runs (98 to 102 atoms): 130 to 236 s each on 16 vCPUs (AMD EPYC, Intel Xeon).", "r²SCAN optical spectrum in VASP, 4 runs (98 to 102 atoms): 367 to 1,340 s each on 16 vCPUs (AMD EPYC, Intel Xeon).", "r²SCAN response to a field in VASP, with no result, 2 runs: 7,528 to 8,631 s each on 16 vCPUs (AMD EPYC)."]}